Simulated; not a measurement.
{"formula": "Ag3PSe4", "space_group": "Pmn2_1", "property": "point defect", "of": {"defect": "F on Se's site", "site": ["Se", "4b", 0.2252, 0.6372, 0.5032]}, "method": {"name": "r²SCAN supercell at one k-point, searched from several starting structures in PBEsol, corrected for its size, and set against HSE06's band edges", "program": "VASP 6.6.1, with our DFT code for the band edges and the permittivity, and pydefect 0.10.1 for the correction", "known_error": "Twenty donors' levels were 0.15 eV from measured ones on average, but the seven deeper than 0.1 eV were 0.4 off and the worst 1.4; formation energies were 0.5 eV off for Schottky and Frenkel pairs, nearly all in halides, and a like calculation of neutral oxygen vacancies was 0.8 eV off."}, "notes": ["Charges from +1 to −1 were calculated, in a supercell of 48 atoms whose images lie 9.9 Å apart. There, at one mean-value k-point, away from Γ, VASP relaxed eleven defect structures with PBEsol, and then, with r²SCAN, the best at each charge that the defect held. A relaxation stops, often at its first step in the second functional, once it is predicted to gain under 4 meV more in the first or 8 meV in the second, and that gain is counted. One that runs out of steps may have up to 50 meV left. The size correction (after Kumagai and Oba) uses a static permittivity of 10.7 to 11.8 by axis. Of two sites it is on the one that is lowest at a charge of +1, by 0.19 eV in PBEsol. Its other charges were started only there, and on another site its levels may differ.", "F₂ is taken as no richer than at 1000 K and 1 bar, and all else is at 0 K.", "Only the nearest neighbours are listed, so longer bonds may be left out.", "The remaining notes are on the crystal's structure and ground state.", "r²SCAN puts Cu's and Ag's filled d levels too high, so such a compound's gap is typically 0.6 to 1.1 eV too narrow, and can close."], "caution": "Some of these results are doubtful; see the notes after them.", "values": {"host_band_gap_eV": 1.41, "stable_charges": [1, -1], "transition_levels": [{"charges": "+1/-1", "above_valence_band_eV": 1.27, "below_conduction_band_eV": 0.13}], "formation_energy_with_fermi_level_at_valence_band_top_eV": {"+1": 0.45, "-1": 3.0}, "formation_energy_with_fermi_level_in_mid_gap_eV": 1.15, "growth_for_these_energies": {"favours_the_defect": "most", "chemical_potentials_from_elements_at_0_K_eV": {"F": -3.25, "Se": 0.0}, "in_equilibrium_with": ["solid Ag₂PSe₃ from the Materials Project", "solid Ag₇PSe₆ from the Materials Project", "solid PF₅ from the Materials Project"]}}, "structure": {"cell": {"a": 7.959, "b": 7.343, "c": 6.674}, "sites": [["Ag", "2a", 0, 0.1622, 0], ["Ag", "4b", 0.2045, 0.2793, 0.3778], ["P", "2a", 0, 0.7984, 0.4077], ["Se", "2a", 0, 0.0645, 0.5694], ["Se", "2a", 0, 0.8105, 0.0744], ["Se", "4b", 0.2252, 0.6372, 0.5032]], "relaxed_in": "r²SCAN", "starting_structure": "a calculated one from the Materials Project"}, "ground_state": {"method": "r²SCAN", "program": "our DFT code", "energy_above_hull_meV_per_atom": 2, "magnetic_order": "none"}, "notes_on_the_results": {"notes": ["Aligned by the mean electrostatic potential, HSE06's valence-band top lies 0.38 eV below r²SCAN's, and its conduction-band bottom 0.21 eV above r²SCAN's, whose gap is 0.82 eV with the supercell's settings. Unless it is said below, a deep level stays put while those edges move, so its depth changes by that edge's shift.", "The level (+1/−1) takes more than one electron at once (negative U), and there the charge 0 lies 0.11 eV higher by a hydrogen-like estimate.", "At a charge of +1, it has 1 P at 1.59 Å, where Se had 1 P at 2.24 Å and 3 Ag at 2.63 to 2.76 Å, and lies 0.8 Å off the site, and 2 Ag atoms have moved 1.1 to 1.3 Å away from the defect's site. At a charge of −1, it has 2 Ag at 2.22 Å, where Se had 1 P at 2.24 Å and 3 Ag at 2.63 to 2.76 Å, and lies 1.6 Å off the site, and one Ag atom has moved 0.8 Å away from the defect's site.", "These energies put the crystal 2 meV per atom above its competing phases of other formulas, which is within the functional's error, so it is taken as level with them, which narrows the chemical potentials' range or fixes them.", "At a charge of −1 at least one starting structure didn't settle, or rearranged the whole cell, and is left out. It didn't settle on every site, so a lower one may have been missed.", "The remaining notes are on the crystal's structure and ground state.", "The crystal's relaxation moved far from the starting structure."]}, "run_times": {"this_property": ["Our DFT code, r²SCAN single point (16 atoms, 36 k-points): 24 s on 4 vCPUs (AMD EPYC).", "Our DFT code, HSE06 single point with band energies (16 atoms, 54 k-points, bands at 1 k-point): 6.0 min on 16 vCPUs (Intel Xeon).", "Our DFT code, r²SCAN single point with band energies (16 atoms, 54 k-points, bands at 4 k-points): 28 s on 4 vCPUs (AMD EPYC).", "Our DFT code, r²SCAN DFPT Γ-point phonons, permittivity and Born charges with their ground state (16 atoms, 72 k-points, 252-point k-mesh for the density and further k-points of its own for the field's response): 6.7 min on 16 vCPUs (Intel Xeon).", "pydefect, finite-size charge corrections, 11 runs: 2 to 4 s each on 4 vCPUs, summing to 24 s.", "Its runs, timed or not, include those on the perfect crystal, and any on an element, but not those behind its hull of competing phases."]}}